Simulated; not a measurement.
{"formula": "Mo13Cr3", "space_group": "Amm2", "property": "relaxed structure and formation energy", "method": {"name": "r²SCAN", "program": "dft", "known_error": "On magnetic metals in our tests, it missed measured formation enthalpies by 0.08 eV per atom and volumes by 2% on average. Its competing phases and elements may have used any of our builds. Put on one zero, their energies agreed within 0.13 meV per atom in nine of ten, but about one magnetic run in fifty ended in another state."}, "notes": ["A learned potential took the relaxation's first steps, and DFT finished it. No distortion of lower symmetry was looked for, except any that an order of spins or orbitals brings, so the crystal may be unstable against one.", "The hull is built from a list of measured and predicted phases of these elements, in the same method. Most of those were relaxed by a learned potential and then loosely by DFT, which in a few left the potential's cell as it was.", "In our tests the cohesive energies of 22 transition metals missed by 0.4 eV per atom on average, and a compound carries its elements' errors in proportion.", "The states at the Fermi level are averaged over about 0.1 eV.", "A label such as Mo1 counts that element's sites, in the structure's order.", "The formation energy is relative to bcc Mo and antiferromagnetic bcc Cr.", "Our list of phases has no other structure of this formula, so none was compared.", "r²SCAN puts the magnetic metals Cr, Fe and Co too low in energy beside many of their compounds, so one that has been made can seem unstable, most of all where that element is among its competing phases. In our tests, the formation energies of CoSb, Co₂P, Zr₂Co, HfCo₂, FeGe, FeSi and Cr₃Si lay about 0.1 to 0.2 eV per atom above measured ones, but those of Pt's alloys with Cr or Fe (CrPt₃, FePt, FePt₃ and Fe₃Pt) lay about as far below.", "r²SCAN can give a metal moments that are too large, or that the real one lacks, and can choose the wrong order."], "structure": {"cell": {"a": 6.235, "b": 8.806, "c": 8.809}, "sites": [["Mo", "2a", 0, 0, -0.0013], ["Mo", "2a", 0, 0, 0.4971], ["Mo", "2b", 0.5, 0, 0], ["Mo", "4c", 0.2503, 0, 0.7483], ["Mo", "4d", 0, 0.2477, 0.2478], ["Mo", "4e", 0.5, 0.2486, 0.2485], ["Mo", "8f", 0.2501, 0.2496, 0.4984], ["Cr", "2b", 0.5, 0, 0.495], ["Cr", "4c", 0.2507, 0, 0.2485]], "relaxed_in": "r²SCAN", "before_relaxation": {"source": "a calculated one from the Alexandria database", "space_group": "Amm2", "cell": {"a": 6.24, "b": 8.8, "c": 8.837}, "sites": [["Mo", "2a", 0, 0, 0], ["Mo", "2a", 0, 0, 0.4911], ["Mo", "2b", 0.5, 0, 0], ["Mo", "4c", 0.2524, 0, 0.7434], ["Mo", "4d", 0, 0.2454, 0.2455], ["Mo", "4e", 0.5, 0.2439, 0.2467], ["Mo", "8f", 0.2523, 0.2472, 0.4951], ["Cr", "2b", 0.5, 0, 0.4936], ["Cr", "4c", 0.2522, 0, 0.2467]]}}, "values": {"formation_energy_eV_per_atom": 0.088, "energy_above_hull_meV_per_atom": 88, "cohesive_energy_eV_per_atom": 5.14, "band_gap_eV": 0.0, "states_at_fermi_level_per_eV_per_atom": 0.41, "unenhanced_sommerfeld_coefficient_mJ_per_K2_per_mol_of_atoms": 0.96, "density_g_per_cm3": 9.64, "volume_Å3_per_atom": 15.11, "magnetic_order": "ferrimagnetic", "kind_of_order_is_decided_in_this_method": true, "net_moment_μB_per_formula_unit": 0.22, "dimensions_of_bonding": 3, "is_polar": true, "nearest_neighbours_Å": {"Cr–Cr": 2.67, "Mo–Cr": 2.68, "Mo–Mo": 2.69}, "neighbours": {"Mo1, Mo3 and Mo5": "2 Cr at 2.68 to 2.70 Å and 12 Mo (6 at 2.69 to 2.71 and 6 at 3.09 to 3.13 Å)", "Mo2 and Mo6": "4 Cr (2 at 2.69 and 2 at 3.08 to 3.14 Å) and 10 Mo (6 at 2.70 to 2.71 and 4 at 3.10 to 3.13 Å)", "Mo4": "13 Mo (7 at 2.70 to 2.71 and 6 at 3.11 to 3.12 Å) and 1 Cr at 2.72 Å", "Mo7": "3 Cr (1 at 2.69, 1 at 3.11 and 1 at 3.12 Å) and 11 Mo (7 at 2.69 to 2.70 and 4 at 3.11 to 3.12 Å)", "Cr1": "2 Cr at 2.67 Å and 12 Mo (6 at 2.69 to 2.72 and 6 at 3.08 to 3.14 Å)", "Cr2": "3 Cr (1 at 2.67, 1 at 3.11 and 1 at 3.13 Å) and 11 Mo (7 at 2.68 to 2.70 and 4 at 3.11 to 3.12 Å)"}, "lowest_mixture_of_other_formulas": [{"formula": "Mo", "share_of_atoms": 0.812}, {"formula": "Cr", "share_of_atoms": 0.188}], "energy_above_that_mixture_meV_per_atom": 88}, "run_times": {"relaxation_and_ground_state": ["The learned potential PET-OMat, first guess at the structure, which DFT may not use (16 atoms): 14 s on 4 vCPUs (AMD EPYC).", "r²SCAN single point, 2 runs (16 atoms, 36 k-points, spin-polarised): 82 s to 6.9 min each on 4 vCPUs.", "r²SCAN single point, 4 runs (16 atoms, spin-polarised, light settings): from 73 s (180 k-points) to 2.4 min (200 k-points) on 16 vCPUs (Intel Xeon), summing to 6.8 min.", "r²SCAN relaxation, 2 runs (16 atoms): 63 s (144 k-points, 5 steps) and 71 s (360 k-points, 4 steps) on 4 vCPUs (Intel Xeon 6975P-C).", "r²SCAN single point, 4 runs (16 atoms, light settings): from 51 s (250 k-points) to 62 s (200 k-points) on 4 vCPUs (Intel Xeon), summing to 3.8 min.", "r²SCAN single point, 20 runs (spin-polarised): from 25 s (16 atoms, 200 k-points, light settings) to 5.5 min (32 atoms, 128 k-points, light settings) on 16 vCPUs, summing to 42 min.", "r²SCAN single point (16 atoms, 360 k-points): 38 s on 4 vCPUs (AMD EPYC 9R45).", "r²SCAN relaxation, 4 runs (spin-polarised): from 30 s (16 atoms, 144 k-points, 2 steps) to 2.2 min (32 atoms, 72 k-points, 7 steps) on 16 vCPUs (Intel Xeon), summing to 5.0 min.", "r²SCAN relaxation (16 atoms, 128 k-points, spin-polarised, 10 steps): 16 min on 16 vCPUs (Intel Xeon).", "r²SCAN single point with band energies (16 atoms, 360 k-points, bands at 154 k-points, spin-polarised): 50 s on 16 vCPUs (AMD EPYC).", "Together these used 20 vCPU-hours."]}}